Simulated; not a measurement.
{"title": "A matched pair for the selective deposition of Ru: Ru(chd)(CO)₃, with no inhibitor, on oxidised TiN and on SiO₂", "precursor": "Ru(chd)(CO)₃ [tricarbonyl(1,3-cyclohexadiene)ruthenium]", "co-reactant": "H₂ [hydrogen]", "series": ["Selective deposition: Ru(chd)(CO)₃ [tricarbonyl(1,3-cyclohexadiene)ruthenium], with no inhibitor, on two surfaces. The first is each member in turn, and the second is amorphous SiO₂ with 4.1 OH per nm²", "Selective deposition: each precursor, with no inhibitor, on two surfaces. The first is TiN(111), with a full layer of O in the places of the next N, and H on one O in three, and the second is amorphous SiO₂ with 4.1 OH per nm²"], "method": "Plane-wave PAW DFT, on periodic slabs. Learned potentials quenched any glass and proposed the poses and paths, and r²SCAN+rVV10 refined the lowest, so it gives the structures, bond lengths and charges. The other functionals' energies are single points on those structures, with hybrids only where the slab has a gap. A lower pose or path may exist, and only a few sorts of first reaction were searched.", "known_errors": "Such calculations failed our test of whether they predict a measured selectivity. A kinetic rule, which we fixed beforehand, turned their energies into a call of growth on one surface, on the other, or with no selectivity. It was right for 22 of 50 published cases (44%), where always saying “no selectivity” is right for 25. Of the 25 selective cases it got 6 and had 3 backwards, and it called 9 of the other 25 selective. Where all the functionals agreed it was right for 19 of 38. On 24 further cases it got 11, as does that same guess. This tests the slabs, the energies and that rule together, and says nothing of any one energy's accuracy. The simpler comparisons of rates that are given here weren't tested themselves, and neither they nor the methods' agreement should be read as a forecast of whether or where a film grows. Each surface is one small, ideal patch, which is taken to stay as it is. A rate is that of the most reactive site that was found, however scarce, so a face with few such sites can seem as reactive as one with many. Steps, grain boundaries, dirt, later reactions, the precursor's decomposition in the gas and the growth of nuclei are left out, so a ratio of first steps' rates isn't a film's selectivity. This method's transition states missed our check against measurements: r²SCAN+rVV10 put 18 of 19, mostly of small molecules on silicon and metals, lower against the gas than experiments do, and was off by 0.38 eV on average (76% of their mean size, or 3.7 decades in a rate at 250 °C), and rev-vdW-DF2 by 0.30 eV (59%). A second check judged r²SCAN+rVV10's mean errors by pass marks that we fixed beforehand. Its measurements are mostly of small molecules, and its desorptions mostly of weakly bound ones, near 200 K. The 55 free-energy barriers to desorption from metals were 22% off, mostly too high, which passes, but is no better than guessing one value for all (rev-vdW-DF2 was 30% off, mostly too low, and misses). Without Au and Ag r²SCAN+rVV10's error is 32%, which would miss. The 31 on bare oxides and graphite were 18% off, which passes (rev-vdW-DF2 was 29% off, and misses). The 20 prefactors of desorption were 1.5 decades off, mostly too high, which only just passes, but is no better than guessing one value for all. The 16 free-energy barriers to a first reaction on metals were 26% off, mostly too low, which misses (rev-vdW-DF2 was 26% off, mostly too low, and misses). The 14 free-energy barriers to a layer's decomposition on metals were 51% off, mostly too high, which misses, and is no better than guessing one value for all (rev-vdW-DF2 was 50% off, and misses). The worst was four times too high, in a perfect layer that left its fragments no free site, and 3 more layers gave no value. The 10 chances that a precursor reacts at a collision were 4.2 decades off, too high in 8, which misses, and is no better than guessing one value for all (rev-vdW-DF2 was 4.0 decades off, too high in 8, and misses). About half of those references are our estimates from the dose that saturates a face, whereas the calculation is for its best site. The 12 chances that H₂ or CH₄ reacts at a collision with a metal were 1.6 decades off, too high in 12, which passes (rev-vdW-DF2 was 1.0 decades off, too high in 10, and passes). The 43 full layers' densities were 27% off, which misses. On metals the outcome was right for 42 of 43 molecules that react on heating, and 18 of 27 that leave whole, which misses. Another 5 of its slowest cases hadn't ended. No rate was checked for a precursor of Mo, Ru or Hf, on a native oxide, or for any precursor on a layer. Our oxidised TiN ends in a closed, ordered layer, in which each O is bonded to three Ti, with no terminal OH or open Ti. In r²SCAN+rVV10 at 250 °C, eight inhibitors reacted 3 to 26 decades more slowly on it than on our amorphous TiO₂, so a real, disordered oxide on TiN may be far more reactive. The SiO₂ slab isn't in its lowest form. The values here count from the slab as it was prepared, unless they say otherwise.", "definitions": "Energies are electronic ones, in eV, with no zero-point term. A binding energy, a top and a reaction energy count from the surface and the molecule apart, and are negative where they lie lower. A reaction's top is its highest saddle, or what stands in for one, and its products may lie higher still. Its barrier is that top above the whole molecule's bound state, as it's given. No barrier was searched between that state and the gas or a path's start, so the desorption barrier is taken as the binding's size. A reaction's values are those of the site where its path was followed, and its product may lie lower at another. A table of the fastest reaction's rates takes each method's own fastest at each temperature. A star marks what is bound to the surface, and ·H a molecule or ligand that has taken up a hydrogen.", "rates": {"about": "Rates are by transition-state theory, from each named method's energies on r²SCAN+rVV10's structures, with a value for each temperature. The spread is the range of the methods' logarithms. rev-vdW-DF2 and optB88-vdW are close kin, so their agreement shows little. Gases are ideal, with their translation, rigid rotation, symmetry number and spin. Calculated vibrations are r²SCAN+rVV10's harmonic ones, of the whole molecule and of the surface's light atoms that it engages. A small imaginary one counts as real, and any under 50 cm⁻¹ is raised to that. Estimated vibrations come from a rule of ours, which turns a gas's rigid motions into soft vibrations and is fitted to calculated ones, so their prefactors are only typical ones. On 919 calculated states, most of them outside that fit, it misses the free energy's thermal part by 12% on average (about 13-fold in a rate at 280 °C), and by far more with bulky ligands, so it's shifted to match a like calculated state where there is one. Where H₂ meets a precursor's fragment, the estimate for a top or an added product is instead the median of the like calculated ones, which misses those by 7% on average. Every site is taken to cover 0.2 nm², to match the calculated one, to ignore its neighbours and to trap each molecule that strikes it while it's empty. Desorption follows from that by detailed balance. “At once” marks a constant over kT/h, about 10¹³ s⁻¹, where this theory fails and no spread is given. A reaction's rate is how fast an unreacted site is converted for good, if that were its only reaction. A product can fall back until its by-product leaves, or until a further step uses it up, which is assumed to take a second. Only the time that a site spends unreacted is counted, so a rate can exceed that step's. The rate includes the wait for a molecule, so it can't exceed the collisions, and methods that all reach that limit may still differ on the barrier. Tunnelling, other conformers and a weakly bound molecule's free gliding are left out, so the spread isn't the whole error. These are single steps on an ideal face, and not rates of growth.", "celsius": [150, 250, 350], "pressures_Pa": {"precursor": 10, "co-reactant": 100}}, "surfaces": {"oxidised TiN": {"is": "TiN(111), with a full layer of O in the places of the next N, and H on one O in three", "note": "The full, ordered layer is an idealised ending.", "work_function_eV": {"r²SCAN+rVV10": 3.53}}, "SiO₂": {"is": "amorphous SiO₂ with 4.1 OH per nm²", "note": "This is one patch of 1.5 nm² of one glass, whose sites differ from each other and from other patches'. It has strained small rings, and hollows about 5 Å deep.", "slab's_band_edges_from_the_vacuum_eV": {"r²SCAN+rVV10": {"highest_filled": -8.15, "lowest_empty": -1.93}, "HSE06-D3(BJ)": {"highest_filled": -9.09, "lowest_empty": -1.75}}}}, "precursor_on_the_clean_surfaces": {"oxidised TiN": {"cell": "0.93 nm², 112 atoms before the gas, 3×3 k-points and 540 eV", "whole_molecule": {"held_by": "2 hydrogen bonds between its O and the face's H", "shortest_distances_Å": {"its O to the face's H": 2.27}, "bader_charge_of_the_bound_molecule_e": 0.03, "binding_energy_eV": {"r²SCAN+rVV10": -0.9, "rev-vdW-DF2": -0.74, "optB88-vdW": -0.96, "spread": "0.22 eV (24%)"}, "vibrations": "calculated", "desorption": {"log10_prefactor_per_second_at_250_C": 18.1, "log10_rate_constant_per_second": {"r²SCAN+rVV10": [8.8, 10.6, 11.8], "rev-vdW-DF2": [10.7, 12.1, 13.1], "optB88-vdW": [8.1, 10.0, 11.3], "spread": [2.6, 2.1, 1.8]}}}, "fastest_reaction_by_r²SCAN+rVV10_at_250_C": {"equation": "Ru(chd)(CO)₃ → Ru(chd)(CO)₂* + CO", "sort": "loss of its CO to the gas", "lengths_at_its_top_Å": {"Ru–C, parting": 3.29, "Ru–O, forming": 4.0}, "barrier_eV": {"r²SCAN+rVV10": 1.72, "rev-vdW-DF2": 1.66, "optB88-vdW": 1.57, "spread": "0.15 eV (9%)"}, "reaction_energy_with_the_by_product_in_the_gas_eV": {"r²SCAN+rVV10": 0.55, "rev-vdW-DF2": 0.71, "optB88-vdW": 0.44, "spread": "0.27 eV (49%)"}, "desorption_barrier_of_the_by_product_eV": {"r²SCAN+rVV10": 0.29, "rev-vdW-DF2": 0.26, "optB88-vdW": 0.34, "spread": "0.08 eV (28%)"}, "vibrations": "calculated", "log10_prefactor_per_second_at_250_C": 14.6}, "log10_rate_of_the_fastest_reaction_per_site_per_second": {"r²SCAN+rVV10": [-10.3, -8.3, -6.9], "rev-vdW-DF2": [-11.4, -9.2, -7.6], "optB88-vdW": [-7.7, -6.2, -5.1], "spread": [3.7, 3.0, 2.5]}, "other_reactions": [{"equation": "O–H* + Ru(chd)(CO)₃ → O–Ru(CO)₃(chd·H)*", "r²SCAN+rVV10": {"reaction_energy_eV": -0.61}}]}, "SiO₂": {"cell": "1.45 nm², 101 atoms before the gas, 1×1 k-points and 540 eV", "whole_molecule": {"held_by": "2 hydrogen bonds between its O and the face's H", "shortest_distances_Å": {"its O to the face's H": 1.79}, "bader_charge_of_the_bound_molecule_e": 0.03, "binding_energy_eV": {"r²SCAN+rVV10": -0.96, "rev-vdW-DF2": -0.81, "optB88-vdW": -1.17, "HSE06-D3(BJ)": -1.04, "ωB97M-V": -0.96, "spread": "0.36 eV (37%)"}, "vibrations": "calculated", "desorption": {"log10_prefactor_per_second_at_250_C": 19.0, "log10_rate_constant_per_second": {"r²SCAN+rVV10": [8.9, 10.8, 12.1], "rev-vdW-DF2": [10.7, 12.3, "at once"], "optB88-vdW": [6.4, 8.8, 10.4], "HSE06-D3(BJ)": [7.9, 10.1, 11.5], "ωB97M-V": [8.9, 10.8, 12.1], "spread": [4.3, 3.5, null]}}}, "fastest_reaction_by_r²SCAN+rVV10_at_250_C": {"equation": "Ru(chd)(CO)₃ → Ru(chd)(CO)₂* + CO", "doubts": ["Some of these results are doubtful; see the notes after them."], "sort": "loss of its CO to the gas", "lengths_at_its_top_Å": {"Ru–C, parting": 3.04, "Ru–O, forming": 2.7}, "barrier_eV": {"r²SCAN+rVV10": 1.84, "rev-vdW-DF2": 1.8, "optB88-vdW": 1.75, "HSE06-D3(BJ)": 1.83, "ωB97M-V": 1.55, "spread": "0.29 eV (16%)"}, "reaction_energy_with_the_by_product_in_the_gas_eV": {"r²SCAN+rVV10": 0.91, "rev-vdW-DF2": 0.96, "optB88-vdW": 0.65, "HSE06-D3(BJ)": 0.76, "ωB97M-V": 0.55, "spread": "0.41 eV (45%)"}, "the_same_with_the_product_settled_to_a_lower_form_which_the_rates_do_not_use_eV": {"r²SCAN+rVV10": 0.72, "rev-vdW-DF2": 0.78, "optB88-vdW": 0.41, "HSE06-D3(BJ)": 0.58, "ωB97M-V": 0.39, "spread": "0.39 eV (54%)"}, "desorption_barrier_of_the_by_product_eV": {"r²SCAN+rVV10": 0.13, "rev-vdW-DF2": 0.11, "optB88-vdW": 0.16, "HSE06-D3(BJ)": 0.14, "ωB97M-V": 0.12, "spread": "0.05 eV (38%)"}, "vibrations": "calculated and estimated", "log10_prefactor_per_second_at_250_C": 14.9, "notes_on_the_results": {"doubts": ["Another proposed path, which might be lower, came to nothing in DFT."]}}, "log10_rate_of_the_fastest_reaction_per_site_per_second": {"r²SCAN+rVV10": [-8.2, -9.3, -7.9], "rev-vdW-DF2": [-10.3, -10.4, -8.8], "optB88-vdW": [-5.8, -6.6, -5.6], "HSE06-D3(BJ)": [-9.1, -8.5, -7.2], "ωB97M-V": [-7.9, -6.6, -5.6], "spread": [4.5, 3.8, 3.2]}, "other_reactions": [{"equation": "O–H* + Ru(chd)(CO)₃ → O–Ru(CO)₃(chd·H)*", "doubts": ["Its top is the highest structure on the lowest way through all that DFT's search calculated, and may be no true saddle."], "r²SCAN+rVV10": {"reaction_energy_eV": -0.69}, "notes_on_the_results": {"doubts": ["At 250 °C its product mostly falls back."]}}]}}, "co_reactant_on_the_clean_surface": {"oxidised TiN": {"cell": "0.93 nm², 112 atoms before the gas, 3×3 k-points and 540 eV", "whole_molecule": {"held_by": "no bond or hydrogen bond, going by distances", "shortest_distances_Å": {"its H to the face's H": 2.23}, "bader_charge_of_the_bound_molecule_e": 0.0, "binding_energy_eV": {"r²SCAN+rVV10": -0.08, "rev-vdW-DF2": -0.08, "optB88-vdW": -0.1, "spread": "0.02 eV"}, "vibrations": "calculated", "desorption": {"log10_prefactor_per_second_at_250_C": 12.7, "log10_rate_constant_per_second": {"r²SCAN+rVV10": [12.8, 12.8, 12.8], "rev-vdW-DF2": [12.8, 12.8, 12.8], "optB88-vdW": [12.6, 12.6, 12.6], "spread": [0.2, 0.2, 0.2]}}}, "fastest_reaction_by_r²SCAN+rVV10_at_250_C": {"equation": "OH* + H₂ → H* + H₂O", "sort": "condensation of its H–H with the face's O–H group", "lengths_at_its_top_Å": {"H–H, parting": 1.14, "H–O, forming": 1.04, "Ti–H, forming": 1.76}, "barrier_eV": {"r²SCAN+rVV10": 2.64, "rev-vdW-DF2": 2.62, "optB88-vdW": 2.71, "spread": "0.09 eV (3%)"}, "top_eV": {"r²SCAN+rVV10": 2.56, "rev-vdW-DF2": 2.54, "optB88-vdW": 2.6, "spread": "0.06 eV (2%)"}, "reaction_energy_with_the_by_product_in_the_gas_eV": {"r²SCAN+rVV10": 1.66, "rev-vdW-DF2": 1.53, "optB88-vdW": 1.62, "spread": "0.13 eV (8%)"}, "desorption_barrier_of_the_by_product_eV": {"r²SCAN+rVV10": 0.65, "rev-vdW-DF2": 0.59, "optB88-vdW": 0.62, "spread": "0.06 eV (9%)"}, "vibrations": "calculated", "log10_prefactor_per_second_at_250_C": 10.5}, "log10_rate_of_the_fastest_reaction_per_site_per_second": {"r²SCAN+rVV10": [-27.7, -21.6, -17.6], "rev-vdW-DF2": [-27.4, -21.4, -17.4], "optB88-vdW": [-28.1, -22.0, -17.9], "spread": [0.7, 0.6, 0.5]}, "other_reactions": [{"equation": "H₂ → H* + H*", "r²SCAN+rVV10": {"top_eV": 2.7, "reaction_energy_eV": 1.2}}]}}, "co_reactant_on_what_the_precursor_leaves_at_250_C": {"oxidised TiN": {"the_fragment": "It's the product of Ru(chd)(CO)₃ → Ru(chd)(CO)₂* + CO. The fragment is taken as given. By r²SCAN+rVV10 at 250 °C and 10 Pa it forms at 10^-8.3 s⁻¹ for each site. An atom that is called the face's may be the fragment's.", "cell": "0.93 nm², 131 atoms before the gas, 3×3 k-points and 540 eV", "whole_molecule": {"held_by": "no bond or hydrogen bond, going by distances", "shortest_distances_Å": {"its H to the face's H": 2.04}, "bader_charge_of_the_bound_molecule_e": 0.01, "binding_energy_eV": {"r²SCAN+rVV10": -0.11, "rev-vdW-DF2": -0.12, "optB88-vdW": -0.15, "spread": "0.04 eV (36%)"}, "vibrations": "calculated", "desorption": {"log10_prefactor_per_second_at_250_C": 12.9, "log10_rate_constant_per_second": {"r²SCAN+rVV10": [12.7, 12.8, 12.8], "rev-vdW-DF2": [12.6, 12.7, 12.7], "optB88-vdW": [12.3, 12.4, 12.5], "spread": [0.4, 0.4, 0.3]}}}, "fastest_reaction_by_r²SCAN+rVV10_at_250_C": {"equation": "Ru(chd)(CO)₂* + H₂ → Ru(chd)(CO)₂(H₂), which leaves the face", "sort": "displacement of the whole fragment from the face", "lengths_at_its_top_Å": {"Ru–O, parting": 3.57, "Ru–H, forming": 2.72}, "barrier_eV": {"r²SCAN+rVV10": 0.57, "rev-vdW-DF2": 0.52, "optB88-vdW": 0.53, "spread": "0.05 eV (9%)"}, "top_eV": {"r²SCAN+rVV10": 0.45, "rev-vdW-DF2": 0.39, "optB88-vdW": 0.38, "spread": "0.07 eV (16%)"}, "reaction_energy_with_the_by_product_in_the_gas_eV": {"r²SCAN+rVV10": 0.65, "rev-vdW-DF2": 0.51, "optB88-vdW": 0.79, "spread": "0.28 eV (43%)"}, "desorption_barrier_of_the_by_product_eV": {"r²SCAN+rVV10": 0.8, "rev-vdW-DF2": 0.68, "optB88-vdW": 0.89, "spread": "0.21 eV (26%)"}, "vibrations": "calculated", "log10_prefactor_per_second_at_250_C": 11.8}, "log10_rate_of_the_fastest_reaction_per_site_per_second": {"r²SCAN+rVV10": [-1.4, -0.2, 0.6], "rev-vdW-DF2": [-0.6, 0.5, 1.2], "optB88-vdW": [-0.7, 0.5, 1.2], "spread": [0.8, 0.7, 0.6]}, "other_reactions": [{"equation": "Ru(chd)(CO)₂* + H₂ → RuH(CO)₂(chd·H)*, and then RuC₈H₁₀O₂ leaves to the gas", "doubts": ["Some of these results are doubtful; see the notes after them."], "r²SCAN+rVV10": {"top_eV": 0.47, "reaction_energy_with_the_by_product_in_the_gas_eV": 0.5}, "notes_on_the_results": {"doubts": ["Its saddle is DFT's version of a proposed path's top, and wasn't joined to the reactants and the product, so a higher one may lie on the way.", "Its by-product was taken away and the rest relaxed. A short scan of any bond that held it met nothing harder than the reaction itself, but no saddle was searched for, so the rate is an upper limit."]}}, {"equation": "Ru(chd)(CO)₂* + H₂ → RuH(chd)(CO)₂* + H*, with that H on an atom that held the fragment", "r²SCAN+rVV10": {"top_eV": 0.46}, "notes_on_the_results": {"doubts": ["At 250 °C its product mostly falls back.", "At its path's end the fragment's metal has lost its last bond to the face, which the equation doesn't show."]}}, {"equation": "Ru(chd)(CO)₂* + H₂ → Ru(chd)(CO)(H₂)* + CO", "doubts": ["Some of these results are doubtful; see the notes after them."], "r²SCAN+rVV10": {"top_eV": 1.66, "reaction_energy_with_the_by_product_in_the_gas_eV": 1.5}, "notes_on_the_results": {"doubts": ["Its saddle is very loose, or another motion's."]}}]}, "SiO₂": {"the_fragment": "It's the product of Ru(chd)(CO)₃ → Ru(chd)(CO)₂* + CO. The fragment is taken as given. By r²SCAN+rVV10 at 250 °C and 10 Pa it forms at 10^-9.3 s⁻¹ for each site. That first reaction has doubts of its own. An atom that is called the face's may be the fragment's.", "cell": "1.45 nm², 120 atoms before the gas, 1×1 k-points and 540 eV", "whole_molecule": {"held_by": "no bond or hydrogen bond, going by distances", "shortest_distances_Å": {"its H to the face's H": 2.26}, "bader_charge_of_the_bound_molecule_e": 0.0, "binding_energy_eV": {"r²SCAN+rVV10": -0.07, "rev-vdW-DF2": -0.02, "optB88-vdW": -0.06, "HSE06-D3(BJ)": -0.05, "spread": "0.05 eV"}, "vibrations": "calculated", "desorption": {"log10_rate_constant_per_second": {"r²SCAN+rVV10": ["at once", "at once", "at once"], "rev-vdW-DF2": ["at once", "at once", "at once"], "optB88-vdW": ["at once", "at once", "at once"], "HSE06-D3(BJ)": ["at once", "at once", "at once"]}}}, "fastest_reaction_by_r²SCAN+rVV10_at_250_C": {"equation": "Ru(chd)(CO)₂* + H₂ → Ru(chd)(CO)₂(H₂), which leaves the face", "doubts": ["Its top is the highest structure on the lowest way through all that DFT's search calculated, and may be no true saddle.", "Some of these results are doubtful; see the notes after them."], "sort": "displacement of the whole fragment from the face", "lengths_at_its_top_Å": {"Ru–O, parting": 2.81, "Ru–H, forming": 4.27}, "barrier_eV": {"r²SCAN+rVV10": 0.12, "rev-vdW-DF2": 0.05, "optB88-vdW": 0.05, "HSE06-D3(BJ)": 0.09, "spread": "0.07 eV (58%)"}, "top_eV": {"r²SCAN+rVV10": 0.05, "rev-vdW-DF2": 0.02, "optB88-vdW": -0.01, "HSE06-D3(BJ)": 0.04, "ωB97M-V": 0.11, "spread": "0.12 eV"}, "reaction_energy_with_the_by_product_in_the_gas_eV": {"r²SCAN+rVV10": 0.48, "rev-vdW-DF2": 0.43, "optB88-vdW": 0.81, "HSE06-D3(BJ)": 0.48, "ωB97M-V": 0.46, "spread": "0.38 eV (79%)"}, "desorption_barrier_of_the_by_product_eV": {"r²SCAN+rVV10": 1.04, "rev-vdW-DF2": 0.93, "optB88-vdW": 1.27, "HSE06-D3(BJ)": 1.14, "ωB97M-V": 1.02, "spread": "0.34 eV (33%)"}, "vibrations": "calculated and estimated", "log10_prefactor_per_second_at_250_C": 13.3, "notes_on_the_results": {"doubts": ["An approximate top stands in for its transition state, so its rate is rough.", "Its top has no imaginary vibration among the atoms that were moved, so it's very flat, or needs more of the face to move."]}}, "log10_rate_of_the_fastest_reaction_per_site_per_second": {"r²SCAN+rVV10": [3.3, 3.9, 4.2], "rev-vdW-DF2": [3.7, 4.2, 4.5], "optB88-vdW": [-0.7, 1.1, 2.3], "HSE06-D3(BJ)": [3.4, 3.9, 4.3], "spread": [4.4, 3.1, 2.2]}, "other_reactions": [{"equation": "Ru(chd)(CO)₂* + H₂ → RuH(CO)₂(chd·H)*, and then RuC₈H₁₀O₂ leaves to the gas", "doubts": ["Its top is the highest structure on the lowest way through all that DFT's search calculated, and may be no true saddle.", "Some of these results are doubtful; see the notes after them."], "r²SCAN+rVV10": {"top_eV": 0.05, "reaction_energy_with_the_by_product_in_the_gas_eV": 0.32}, "notes_on_the_results": {"doubts": ["A stretch of that way, between two like minima, has no located saddle, and a higher one may lie there.", "Its top has no imaginary vibration among the atoms that were moved, so it's very flat, or needs more of the face to move.", "Its by-product was taken away and the rest relaxed. A short scan of any bond that held it met nothing harder than the reaction itself, but no saddle was searched for, so the rate is an upper limit."]}}, {"equation": "Ru(chd)(CO)₂* + H₂ → Ru(chd)(CO)(H₂)* + CO", "doubts": ["Its top is the highest structure on the lowest way through all that DFT's search calculated, and may be no true saddle."], "r²SCAN+rVV10": {"top_eV": 1.33, "reaction_energy_with_the_by_product_in_the_gas_eV": 1.51}, "notes_on_the_results": {"doubts": ["At its path's end the fragment's metal has lost its last bond to the face, which the equation doesn't show."]}}]}}, "comparison": {"about": "These are calculated steps on ideal slabs, and no forecast of whether or where a film grows, even where the methods agree. A rule that we built on such steps called 22 of 50 published cases of selective deposition rightly (44%), where always saying “no selectivity” gets 25. What follows comes from the same states as the rates above. The precursor's uptake is how often an empty site gains it for at least a second. Where the bound molecule stays that long, every collision is assumed to count, less any that a calculated saddle before that state turns back. Otherwise it's the collisions times the chance of its likeliest reaction that leaves its central atom there. It has a range where a product can fall back or carry that atom off, or where the whole molecule, if it ignored its neighbours, would fill most sites but leaves within a second, as the further step that uses that state up takes a second or no time. Where r²SCAN+rVV10 has a by-product leave within that second, its calculated exit is the further step, and gives no range.", "log10_of_the_precursor's_uptake_on_oxidised TiN_over_that_on_SiO₂": {"r²SCAN+rVV10": ["-9.9 to -2.1", "-7.6 to 1.1", "-6.0 to 1.0"], "rev-vdW-DF2": ["-10.5 to -1.2", "-8.1 to 1.2", "-6.5 to 1.1"], "optB88-vdW": ["-10.4 to -1.9", "-8.1 to 0.4", "-6.4 to 0.5"], "spread": [0.9, 0.8, 0.6]}, "at_250_C": "By r²SCAN+rVV10, on oxidised TiN the precursor is taken up by reacting (Ru(chd)(CO)₃ → Ru(chd)(CO)₂* + CO), at about 10^-8 s⁻¹. On SiO₂ the precursor is taken up by reacting (Ru(chd)(CO)₃ → Ru(chd)(CO)₂* + CO), at about 10^-9 s⁻¹, or at very roughly 10^-1 s⁻¹ if the product of another path (O–H* + Ru(chd)(CO)₃ → O–Ru(CO)₃(chd·H)*), which can fall back, is used up at once. On SiO₂ that reaction may have an easier way than the one that is given, so the rate may be too low. Its calculated uptake is left undecided between the two by all 3 methods."}, "run_times": {"about": "Measured hours of all the calculations that this pair draws on, most of which other records share. A card is a GPU.", "programs": ["dft", "dft", "PET-MAD-S 1.6.0", "dft-python", "simple-dftd3 1.7"], "r²SCAN+rVV10": {"core_hours": 2101.44}, "rev-vdW-DF2": {"core_hours": 152.08}, "optB88-vdW": {"core_hours": 123.21}, "HSE06-D3(BJ)": {"core_hours": 37.26, "card_hours": 0.05}, "ωB97M-V": {"core_hours": 113.92, "card_hours": 0.11}, "searches, and other runs": {"core_hours": 442.88, "card_hours": 0.2}}}